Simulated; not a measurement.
{"formula": "CuGaS2", "space_group": "I-42d", "property": "point defect", "of": {"defect": "interstitial S"}, "method": {"name": "DD-RSH-CAM supercell at one k-point, with the atoms held where r²SCAN left them after a search in PBEsol, and corrected for its size", "program": "VASP 6.6.1, with our DFT code for the band gap and the permittivities, and pydefect 0.10.1 for the correction", "known_error": "This sort of defect wasn't checked systematically, but donors' levels deeper than 0.1 eV were 0.4 eV from measured ones on average, and anion vacancies' 0.2 eV."}, "notes": ["Charges from +2 to −2 were calculated, in a supercell of 48 atoms whose images lie 9.9 Å apart. There, at one mean-value k-point, away from Γ, VASP relaxed 16 defect structures with PBEsol, and then, with r²SCAN, the best at each charge that the defect held. A relaxation stops, often at its first step in the second functional, once it is predicted to gain under 4 meV more in the first or 8 meV in the second, and that gain is counted. One that runs out of steps may have up to 50 meV left. The size correction (after Kumagai and Oba) uses a static permittivity of 9.5 to 10.2 by axis.", "Each charge's spin was chosen in PBEsol, at a k-point that splits degenerate levels, so a higher one may be the true one. Only its likeliest places were calculated, so a lower one may have been missed. Only the nearest neighbours are listed, so longer bonds may be left out.", "The remaining notes are on the crystal's structure and ground state.", "r²SCAN puts Cu's and Ag's filled d levels too high, so such a compound's gap is typically 0.6 to 1.1 eV too narrow, and can close."], "caution": "Some of these results are doubtful; see the notes after them.", "structure": {"cell": {"a": 5.319, "c": 10.511}, "sites": [["Cu", "4a", 0, 0, 0], ["Ga", "4b", 0, 0, 0.5], ["S", "8d", 0.25, 0.25, 0.125]], "relaxed_in": "r²SCAN", "starting_structure": "a measured one from the Crystallography Open Database"}, "values": {"host_band_gap_eV": 2.76, "stable_charges": [1, 0, -2], "transition_levels": [{"charges": "+1/0", "above_valence_band_eV": 0.56, "below_conduction_band_eV": 2.21}, {"charges": "0/-2", "above_valence_band_eV": 2.76, "below_conduction_band_eV": 0.01}]}, "ground_state": {"method": "r²SCAN", "program": "our DFT code", "energy_above_hull_meV_per_atom": 0, "magnetic_order": "none"}, "notes_on_the_results": {"notes": ["VASP then ran DD-RSH-CAM on five of the defect's structures and on the perfect cell, with the atoms held. Those are the states that were stable in r²SCAN or might become so, and the hybrid hasn't tested any other charge. The valence-band top is the perfect cell's highest level, moved by r²SCAN's step from its k-point to the true top, and the gap of 2.8 eV is DD-RSH-CAM's by our DFT code. DD-RSH-CAM's share of exact exchange falls from 100% at short range to 14% at long range, which is the inverse of the crystal's electronic permittivity, and is half way between at 0.4 Å. In our tests DD-RSH-CAM gives Cu₂O its measured gap, but makes those of CuCl, CuBr and CuI 0.5 to 0.8 eV too wide.", "As the Fermi level rises through the gap, the defect's charge goes from +1 to 0, then −2. (+1/0) lies 0.56 eV above the valence-band top and 2.21 eV below the conduction-band bottom. (0/−2) lies 2.76 eV above the valence-band top and 0.01 eV below the conduction-band bottom. It takes more than one electron at once (negative U), and there the charge −1 lies 0.71 eV higher.", "Counting from the valence-band top, the study from r²SCAN's energies, in HSE06's gap of 2.1 eV, has no level in the gap.", "At a charge of −2, it has 1 Cu at 2.23 Å and 2 Ga at 2.25 Å, and 2 S atoms have moved 0.8 Å away from it. At a charge of 0, it has 1 S at 2.04 Å, 1 Cu at 2.23 Å and 1 Ga at 2.24 Å, and one S atom has moved 1.1 Å away from it. At a charge of +1, with one unpaired electron and 79% of the atoms' spin on one Cu, it has 1 S at 2.02 Å, 1 Cu at 2.23 Å and 1 Ga at 2.28 Å, and one S atom has moved 1.1 Å away from it.", "At a charge of 0, DD-RSH-CAM leaves a force of 0.8 eV/Å, net of any in the perfect cell, on an atom, so that state might gain up to some tenths of an eV by relaxing.", "That near the conduction-band bottom, and at so high a charge, (0/−2) may not lie in the gap at all, given the error of the correction for the cell's size."]}, "run_times": {"this_property": ["Our DFT code, r²SCAN DFPT permittivity and Born charges with their ground state (8 atoms, 147 k-points, 147-point k-mesh for the density and further k-points of its own for the field's response): 19 s on 16 vCPUs (AMD EPYC).", "Our DFT code, RPA@r²SCAN dielectric matrix at one q-point with its ground state (8 atoms, 4 k-points, 1,334 empty bands, 150 eV screening cutoff): 16 s on 16 vCPUs (AMD EPYC).", "Our DFT code, DD-RSH-CAM single point (8 atoms, 5×5×5 k-mesh): 39 s on 16 vCPUs (AMD EPYC).", "Our DFT code, r²SCAN single point (8 atoms, 75 k-points): 6 s on 4 vCPUs (AMD EPYC).", "Our DFT code, HSE06 single point (8 atoms, 5×5×5 k-mesh): 29 s on 16 vCPUs (AMD EPYC).", "Our DFT code, r²SCAN single point with band energies (8 atoms, 147 k-points, bands at 4 k-points): 5 s on 4 vCPUs (AMD EPYC).", "Our DFT code, r²SCAN DFPT Γ-point phonons, permittivity and Born charges with their ground state (8 atoms, 147 k-points, 147-point k-mesh for the density and further k-points of its own for the field's response): 31 s on 16 vCPUs (AMD EPYC).", "pydefect, finite-size charge corrections, 24 runs: 2 to 4 s each on 4 vCPUs, summing to 53 s.", "Its runs, timed or not, include those on the perfect crystal, and the semilocal search for the defect's structures."]}}